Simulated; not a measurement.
{"series": "Capture at the (+1/0) level of Mg_C in diamond, alone and with a neighbouring defect", "what_changes": "the neighbour", "about": "These values are gathered from the members' own records, and the series may have further members that aren't given here. A pair of members is compared in the methods that have both. The methods disagree on it if two put it in opposite orders, each by more than any stated margin, and it's otherwise too close to tell if one is within that margin. Signs are counted likewise. A percentage is null where the mean size is within the margin. Agreement between methods doesn't show that they're right.", "quantities": [{"quantity": "the level above the valence band, in eV", "methods_and_checks": ["DFT, in supercells of 120 to 224 sites, with the screened hybrid HSE06, r²SCAN with 1/ε∞ of exact exchange (DD-r²SCAN), the middle-range hybrid HISS and plain r²SCAN. Each has its own band edges and its own curves, along the line between the two charges' minima. A small v is a vacancy. HSE06's levels passed their lab check, missing 55 measured ones, mostly in Si, Ge and GaN, by 0.13 eV on average (10% of the gap), while HISS's and r²SCAN's failed it. HSE06's differences within a host missed by 0.14 eV, nearly their own mean size, its only three in oxides were about 0.4 eV too shallow, and no gate oxide or silicon nitride was checked."], "members": [{"member": "Mg_C", "DD-r²SCAN": 1.45, "HISS": 1.59, "r²SCAN": 0.88}, {"member": "Mg_C–v_C", "note": "Its own record has further notes.", "DD-r²SCAN": 0.45, "HISS": 0.57, "r²SCAN": 0.06}, {"member": "Mg_C–H_i", "HSE06": 1.18, "DD-r²SCAN": 1.3, "r²SCAN": 0.78}, {"member": "Be_C–Mg_C", "HSE06": 0.39, "DD-r²SCAN": 0.49, "r²SCAN": 0.11}, {"member": "B_C–Mg_C", "DD-r²SCAN": 1.45, "HISS": 1.59, "r²SCAN": 0.89}, {"member": "Mg_C–C_i", "note": "0 is never the stable charge if another defect of the same atoms counts at +1. Its own record has further notes. In Mg_C–C_i(+1), Mg has left its site. In Mg_C–C_i(0), Mg has left its site.", "HSE06": 3.01, "DD-r²SCAN": 3.22, "HISS": 3.43, "r²SCAN": 2.54}, {"member": "Mg_C–N_C", "HISS": 1.55, "r²SCAN": 0.9}, {"member": "Mg_C–O_C", "note": "Its own record has further notes.", "HSE06": 1.38, "DD-r²SCAN": 1.54, "HISS": 1.68, "r²SCAN": 0.95}, {"member": "Mg_C–Mg_C", "note": "Its own record has further notes. In Mg_C–Mg_C(+1), Mg has left its site. In Mg_C–Mg_C(0), Mg has left its site.", "HSE06": 0.51, "DD-r²SCAN": 0.61, "HISS": 0.68, "r²SCAN": 0.31}, {"member": "Mg_C–Si_C", "note": "Its own record has further notes. In Mg_C–Si_C(+1), Mg has left its site. In Mg_C–Si_C(0), Mg has left its site. It's outside the gap in r²SCAN.", "DD-r²SCAN": 0.28, "HISS": 0.35, "r²SCAN": -0.07}, {"member": "Mg_C–S_C", "note": "Its own record has further notes.", "HSE06": 1.04, "DD-r²SCAN": 1.2, "HISS": 1.48, "r²SCAN": 0.73}, {"member": "Ge_C–Mg_C", "note": "Its own record has further notes. In Ge_C–Mg_C(+1), Mg has left its site. In Ge_C–Mg_C(0), Mg has left its site.", "HSE06": 0.49, "DD-r²SCAN": 0.61, "HISS": 0.7, "r²SCAN": 0.21}, {"member": "As_C–Mg_C", "note": "Its own record has further notes. In As_C–Mg_C(+1), Mg has left its site.", "HSE06": 2.39, "HISS": 2.68, "r²SCAN": 1.89}, {"member": "Mg_C–Sn_C", "note": "Its own record has further notes. In Mg_C–Sn_C(+1), Mg has left its site. In Mg_C–Sn_C(0), Mg has left its site.", "HSE06": 0.77, "DD-r²SCAN": 0.89, "HISS": 0.9, "r²SCAN": 0.52}]}, {"quantity": "the mean of the two charges' relaxation energies, in eV", "methods_and_checks": ["DFT, in supercells of 120 to 224 sites, with the screened hybrid HSE06, r²SCAN with 1/ε∞ of exact exchange (DD-r²SCAN), the middle-range hybrid HISS and plain r²SCAN. Each has its own band edges and its own curves, along the line between the two charges' minima. A small v is a vacancy. These missed their lab check: 20 in HSE06, mostly in GaN, were too large by 0.17 eV on average (53% of their mean), as an offset and not a factor, though changes within a host were good to 28%."], "members": [{"member": "Mg_C", "HSE06": 0.15, "DD-r²SCAN": 0.17, "HISS": 0.2, "r²SCAN": 0.08}, {"member": "Mg_C–v_C", "note": "Its own record has further notes.", "HSE06": 0.13, "DD-r²SCAN": 0.13, "HISS": 0.15, "r²SCAN": 0.09}, {"member": "Mg_C–H_i", "note": "r²SCAN's rests on an extended curve.", "HSE06": 0.18, "DD-r²SCAN": 0.18, "r²SCAN": 0.13}, {"member": "Be_C–Mg_C", "HSE06": 0.12, "DD-r²SCAN": 0.12, "r²SCAN": 0.09}, {"member": "B_C–Mg_C", "HSE06": 0.17, "DD-r²SCAN": 0.18, "HISS": 0.22, "r²SCAN": 0.12}, {"member": "Mg_C–C_i", "note": "0 is never the stable charge if another defect of the same atoms counts at +1. Its own record has further notes. In Mg_C–C_i(+1), Mg has left its site. In Mg_C–C_i(0), Mg has left its site.", "HSE06": 0.39, "DD-r²SCAN": 0.4, "HISS": 0.45, "r²SCAN": 0.34}, {"member": "Mg_C–N_C", "HISS": 0.19}, {"member": "Mg_C–O_C", "note": "Its own record has further notes. r²SCAN's rests on an extended curve.", "DD-r²SCAN": 0.18, "HISS": 0.23, "r²SCAN": 0.13}, {"member": "Mg_C–Mg_C", "note": "Its own record has further notes. In Mg_C–Mg_C(+1), Mg has left its site. In Mg_C–Mg_C(0), Mg has left its site. r²SCAN's rests on an extended curve. In HISS Mg_C–Mg_C(0) changes its electronic state on the way to the conduction band, probably as its remaining hole hops to the carrier's atom.", "DD-r²SCAN": 0.17, "HISS": 0.31, "r²SCAN": 0.04}, {"member": "Mg_C–Si_C", "note": "Its own record has further notes. In Mg_C–Si_C(+1), Mg has left its site. In Mg_C–Si_C(0), Mg has left its site. r²SCAN's rests on an extended curve.", "HSE06": 0.23, "DD-r²SCAN": 0.25, "HISS": 0.39, "r²SCAN": 0.04}, {"member": "Mg_C–S_C", "note": "Its own record has further notes.", "DD-r²SCAN": 0.17, "HISS": 0.28}, {"member": "Ge_C–Mg_C", "note": "Its own record has further notes. In Ge_C–Mg_C(+1), Mg has left its site. In Ge_C–Mg_C(0), Mg has left its site. r²SCAN's rests on an extended curve.", "DD-r²SCAN": 0.19, "HISS": 0.28, "r²SCAN": 0.05}, {"member": "As_C–Mg_C", "note": "Its own record has further notes. In As_C–Mg_C(+1), Mg has left its site.", "HSE06": 0.46, "DD-r²SCAN": 0.47, "HISS": 0.54, "r²SCAN": 0.4}, {"member": "Mg_C–Sn_C", "note": "Its own record has further notes. In Mg_C–Sn_C(+1), Mg has left its site. In Mg_C–Sn_C(0), Mg has left its site. r²SCAN's rests on an extended curve.", "HSE06": 0.08, "DD-r²SCAN": 0.09, "HISS": 0.11, "r²SCAN": 0.04}]}, {"quantity": "the classical barrier to capturing a hole, in eV, where the level is in the gap and the curves give one under 2.5", "methods_and_checks": ["DFT, in supercells of 120 to 224 sites, with the screened hybrid HSE06, r²SCAN with 1/ε∞ of exact exchange (DD-r²SCAN), the middle-range hybrid HISS and plain r²SCAN. Each has its own band edges and its own curves, along the line between the two charges' minima. A small v is a vacancy. These missed their lab check: half of 16 in HSE06 were 0.12 to 2.3 eV where the measured activation energy is under 0.09, so a high one doesn't show that the real capture is slow."], "members": [{"member": "Mg_C", "note": "HSE06's is over 2.5."}, {"member": "Mg_C–v_C", "note": "Its own record has further notes. HSE06's and HISS's rest on an extended curve.", "r²SCAN": 0.0}, {"member": "Mg_C–H_i", "note": "HSE06's is not found, as too few points count."}, {"member": "Be_C–Mg_C", "note": "r²SCAN's rests on an extended curve.", "r²SCAN": 0.0}, {"member": "B_C–Mg_C", "note": "r²SCAN's rests on an extended curve."}, {"member": "Mg_C–C_i", "note": "0 is never the stable charge if another defect of the same atoms counts at +1. Its own record has further notes. In Mg_C–C_i(+1), Mg has left its site. In Mg_C–C_i(0), Mg has left its site. HSE06's is over 2.5."}, {"member": "Mg_C–N_C", "note": "HSE06's is over 2.5."}, {"member": "Mg_C–O_C", "note": "Its own record has further notes. HSE06's is over 2.5."}, {"member": "Mg_C–Mg_C", "note": "Its own record has further notes. In Mg_C–Mg_C(+1), Mg has left its site. In Mg_C–Mg_C(0), Mg has left its site. HSE06's is 0.3 to 0.6, by where the extension begins. HISS's and r²SCAN's rest on an extended curve."}, {"member": "Mg_C–Si_C", "note": "Its own record has further notes. In Mg_C–Si_C(+1), Mg has left its site. In Mg_C–Si_C(0), Mg has left its site. HSE06's, DD-r²SCAN's and HISS's rest on an extended curve.", "HSE06": 0.0, "DD-r²SCAN": 0.04, "HISS": 0.01}, {"member": "Mg_C–S_C", "note": "Its own record has further notes. HSE06's, DD-r²SCAN's, HISS's and r²SCAN's rest on an extended curve."}, {"member": "Ge_C–Mg_C", "note": "Its own record has further notes. In Ge_C–Mg_C(+1), Mg has left its site. In Ge_C–Mg_C(0), Mg has left its site. HSE06's, DD-r²SCAN's and r²SCAN's rest on an extended curve."}, {"member": "As_C–Mg_C", "note": "Its own record has further notes. In As_C–Mg_C(+1), Mg has left its site. HSE06's is over 2.5."}, {"member": "Mg_C–Sn_C", "note": "Its own record has further notes. In Mg_C–Sn_C(+1), Mg has left its site. In Mg_C–Sn_C(0), Mg has left its site. HSE06's, DD-r²SCAN's, HISS's and r²SCAN's rest on an extended curve."}]}]}